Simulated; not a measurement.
{"formula": "Sc2OsZn", "space_group": "P4/mmm", "property": "optical response and colour of a metal", "method": {"name": "r²SCAN", "program": "dft", "known_error": "In our tests on 21 metals, its reflectance near 633 nm missed the measured one by 4 percentage points in the median, but by 19 to 28 in copper, TiN and AuAl₂, and in an earlier test by 38 in VN."}, "notes": ["The spectrum is that of independent particles, without local fields or spin–orbit coupling. The free electrons' damping isn't calculated, but taken as 0.1 eV. The transitions between bands are smeared by 0.1 eV, and their lifetimes, which would smooth peaks and dips, are left out.", "A reflectance is a flat surface's at normal incidence, and the colour is that of its mirror reflection in daylight. They and ε are means over polarisations. The film is free-standing and has that mean ε, and the sunlight is AM1.5G. The sphere is far smaller than the wavelength, and a value for a range is a mean over photon energy. The dip is the lowest clear local minimum from 390 to 750 nm, and its place is only rough.", "The lowest plasmon is taken as the first energy at which ε₁ rises through zero with an ε₂ under 2, or under 5 if that zero is sharp. The strongest peak of energy loss can lie far higher. Over 8 eV ε₁ often grazes zero, so the plasmon can be many eV wide, and another zero could have counted. Its energy hasn't been tested against measurement."], "caution": "The crystal's structure or ground state is in some doubt; see the notes after the results.", "structure": {"cell": {"a": 3.272, "c": 6.563}, "sites": [["Sc", "2g", 0, 0, 0.2315], ["Os", "1c", 0.5, 0.5, 0], ["Zn", "1d", 0.5, 0.5, 0.5]], "relaxed_in": "r²SCAN", "starting_structure": "a calculated one from the Open Quantum Materials Database"}, "values": {"unscreened_plasma_energy_of_free_electrons_eV": 4.81, "least_unscreened_plasma_energy_over_polarisations_eV": 4.45, "polarisation_of_plasmon_and_onset": "along c", "lowest_plasmon_eV": 12.74, "interband_onset_eV": null, "reflectance_percent": {"450 nm": 46, "550 nm": 48, "633 nm": 48, "650 nm": 48}, "permittivity_at_633_nm": {"ε1": 7.0, "ε2": 21}, "dip_in_reflectance": {"wavelength_nm": 750, "reflectance_percent": 45}, "interband_ε2": {"0.5 eV": 60, "0.75 eV": 18, "1 eV": 7.9, "1.25 eV": 5.5, "1.5 eV": 7.6, "2 eV": 20, "3 eV": 13, "5 eV": 12}, "colour_CIELAB": {"L*": 75, "a*": -3, "b*": 2, "C*": 3}, "sunlight_absorbed_by_an_opaque_piece_percent": 47, "daylight_through_a_10_nm_film_percent": 23, "width_of_hyperbolic_range_eV": 0.25, "absorption_of_a_small_sphere_in_water_um2_per_um3": {"400 to 700 nm": 13, "700 to 1350 nm": 7.9}, "mean_interband_ε2_from_800_to_2500_nm": 16}, "ground_state": {"method": "r²SCAN", "program": "dft", "energy_above_hull_meV_per_atom": 0, "magnetic_order": "none"}, "notes_on_the_results": {"notes": ["The free electrons' plasma energy is 4.81 eV (4.4 across c and 5.5 along c). The plasmon is given for light polarised along c, where the crystal conducts best. That polarisation's ε₁ first rises through zero at 1.65 eV, but with an ε₂ of 5.6 that is too damped to count as a plasmon. The lowest zero that is sharp, or has little loss, is the plasmon at 12.74 eV.", "Up to 8 eV, the mean ε₂ of the transitions between bands has local peaks of 21 at 1.9 eV and 19 at 4.4 eV. For light polarised along c, the ε₂ of the transitions between bands is already over 1 at 0.3 eV, the lowest energy that is looked at, so no onset is given. A clear window, in which it stays under 1 just above the plasmon, is looked for only where the plasmon lies under 5 eV.", "At 633 nm, by axis, ε is 7.3 + 26i across c and 6.4 + 9.9i along c. Depending on the polarisation, it reflects 55% across c and 36% along c, a contrast of 19 points.", "Between 0.5 and 5 eV, a small sphere of it in water absorbs with its most prominent peak at 1.54 eV, where its cross-section for each volume is 13 μm² per μm³ and ε is −3.5 + 5.0i for the polarisation that absorbs most. By 5 eV that cross-section has risen further, to 42. The sphere's plasmon needs ε₁ near −3.5 and a small ε₂.", "From 1.25 eV to 1.50 eV the crystal is hyperbolic: ε₁ is negative for one polarisation and positive for another, and in both larger in size than ε₂. The loss matters least at 1.38 eV, where ε is 13 + 6.7i across c and −10 + 5.1i along c. Its lower end is set by the positive ε₁, and just beyond it ε is 6.4 + 6.9i across c. Its upper end is set by the negative ε₁, and just beyond it ε is −4.6 + 4.9i along c.", "The remaining notes are on the crystal's structure and ground state.", "Learned potentials relaxed some other structures of this formula and put them higher, and DFT didn't calculate them, so one may still be lower."]}, "run_times": {"this_property": ["r²SCAN single point with independent-particle optics (4 atoms, 968 k-points, 484-point k-mesh for the optics, 63 bands, k·p interpolation between the k-points): 47 s on 4 vCPUs (Intel Xeon)."]}}